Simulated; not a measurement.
{"formula": "Ga2GeCl8", "space_group": "C2/m", "property": "orbital make-up of the electronic states", "method": {"name": "r²SCAN+rVV10, with Löwdin's projections of the states", "program": "our DFT code", "known_error": "In our tests on 61 crystals, our DFT code and VASP agreed within 0.05 eV on a centre and 1 point on a share nine times in ten, but another choice of orbitals often changes a share by 10 to 60% of itself, and typically moves a centre by 0.1 eV, or by 0.3 for an early metal's d and 0.7 for a metal's p."}, "notes": ["Our DFT code projects the states on free atoms' orbitals, made orthogonal by Löwdin's method, and our own script averages over energy, so counts and shares are approximate.", "A shell's centre is the mean energy of the middle 80% of its filled states, over all its element's atoms, and its marks are the means around their 10% and 90% points. Its count includes its share of the bonds, so a formally empty shell has one too.", "Energies are from the valence-band top, and states are counted down to −17 eV. A shell may have gaps between its marks, so its centre is a mean and needn't be a level. Weight in a distant band can pull a mark far out, and the centre too.", "The shares of the highest filled and the lowest empty state are means over any states that are degenerate with them. Those within 0.3 eV can differ, since a flatter band nearby can outweigh that state.", "The rest of the states lies in shells that aren't named, such as most elements' outer s, or in no orbital, as between the atoms.", "The remaining notes are on the crystal's structure and ground state.", "The gap of a halide in r²SCAN+rVV10 is typically 25 to 35% too narrow, by our tests."], "caution": "The crystal's structure or ground state is in some doubt; see the notes after the results.", "structure": {"cell": {"a": 12.799, "b": 7.609, "c": 6.121, "beta": 95.87}, "sites": [["Ga", "4i", 0.1861, 0, 0.6349], ["Ge", "2a", 0, 0, 0], ["Cl", "4i", 0.1776, 0, 0.2727], ["Cl", "4i", 0.3479, 0, 0.7584], ["Cl", "8j", 0.0956, 0.2247, 0.7473]], "relaxed_in": "r²SCAN+rVV10", "starting_structure": "a calculated one from the Open Quantum Materials Database"}, "values": {"filled_shells": {"Ga 4s": {"electrons_per_atom": 0.9, "centre_eV": -8.37, "lower_mark_eV": -15.4, "upper_mark_eV": -5.6}, "Ga 4p": {"electrons_per_atom": 1.5, "centre_eV": null, "lower_mark_eV": null, "upper_mark_eV": -2.6}, "Ge 4s": {"electrons_per_atom": 2.0, "centre_eV": -5.51, "lower_mark_eV": -8.2, "upper_mark_eV": -0.1}, "Ge 4p": {"electrons_per_atom": 1.4, "centre_eV": null, "lower_mark_eV": null, "upper_mark_eV": -2.3}, "Cl 3p": {"electrons_per_atom": 5.3, "centre_eV": -2.22, "lower_mark_eV": -4.5, "upper_mark_eV": -0.9}}, "shares_within_0.3_eV_of_the_valence_band_top_percent": {"Cl 3p": 73, "Ge 4s": 25, "Ga 4p": 1, "the rest": 1}, "shares_within_0.3_eV_of_the_conduction_band_bottom_percent": {"Ge 4p": 45, "Cl 3p": 21, "Ga 4s": 17, "Ga 4p": 5, "the rest": 12}, "shares_of_the_highest_filled_state_percent": {"Cl 3p": 72, "Ge 4s": 27, "the rest": 1}, "shares_of_the_lowest_empty_state_percent": {"Ga 4s": 33, "Cl 3p": 27, "Ge 4p": 25, "Ga 4p": 1, "the rest": 14}}, "ground_state": {"method": "r²SCAN+rVV10", "program": "our DFT code", "energy_above_hull_meV_per_atom": 14, "magnetic_order": "none"}, "notes_on_the_results": {"notes": ["Part of Ga 4p lies far down, among the s bands, which pull its lower mark down to −15.4 eV, and can pull its centre too, which comes out at −7.70 eV, so neither is given as a value.", "Part of Ge 4p lies far down, among the s bands, which pull its lower mark down to −14.9 eV, and can pull its centre too, which comes out at −4.65 eV, so neither is given as a value.", "The remaining notes are on the crystal's structure and ground state.", "The crystal's relaxation moved far from the starting structure.", "The crystal lies 14 meV per atom above another structure of this formula, one built by analogy with a form of Ga₂SnCl₈, in space group C2/c."]}, "run_times": {"this_property": ["Our DFT code, r²SCAN+rVV10 single point with density of states (11 atoms, 4×4×4 k-mesh, 9×9×9 k-mesh for the density of states): 22 s on 16 vCPUs (AMD EPYC)."]}}